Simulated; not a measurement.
{"formula": "Sc3CrPd12", "space_group": "P4/mmm", "property": "orbital make-up of the electronic states", "method": {"name": "r²SCAN, with Löwdin's projections of the states", "program": "our DFT code", "known_error": "In our tests on 61 crystals, our DFT code and VASP agreed within 0.05 eV on a centre and 1 point on a share nine times in ten, but another choice of orbitals often changes a share by 10 to 60% of itself, and typically moves a centre by 0.1 eV, or by 0.3 for an early metal's d and 0.7 for a metal's p."}, "notes": ["Our DFT code projects the states on free atoms' orbitals, made orthogonal by Löwdin's method, and our own script averages over energy, so counts and shares are approximate.", "A shell's centre is the mean energy of the middle 80% of its filled states, over all its element's atoms, and its marks are the means around their 10% and 90% points. Its count includes its share of the bonds, so a formally empty shell has one too.", "Energies are from the Fermi level, and states are counted down to −12 eV, or −17 for Sc 3d and Cr 3d. A shell may have gaps between its marks, so its centre is a mean and needn't be a level. Weight in a distant band can pull a mark far out, and the centre too.", "Densities of states are of both spins, and are converged to about 5%, except beside narrow peaks and in dips. Those at the Fermi level are averaged over about 0.1 eV, so beside a steep edge they take in its tail.", "The rest of the states lies in shells that aren't named, such as most elements' outer s, or in no orbital, as between the atoms. Most metals' empty p shells aren't projected on, so their neighbours' counts and shares take in part of that weight.", "The d shell of Sc is wide enough to take in part of the neighbours' states, so its weight in the filled states and at the Fermi level can be too high.", "The remaining notes are on the crystal's structure and ground state.", "r²SCAN puts the magnetic metals Cr, Fe and Co too low in energy beside many of their compounds, so one that has been made can seem unstable, most of all where that element is among its competing phases.", "r²SCAN can give a metal moments that are too large, or that the real one lacks, and can choose the wrong order."], "values": {"filled_shells": {"Sc 3d": {"electrons_per_atom": 1.7, "centre_eV": -2.67, "lower_mark_eV": -4.6, "upper_mark_eV": -0.5}, "Cr 3d": {"electrons_per_atom": 4.8, "centre_eV": -1.77, "lower_mark_eV": -4.2, "upper_mark_eV": -0.3}, "Pd 4d": {"electrons_per_atom": 9.3, "centre_eV": -2.77, "lower_mark_eV": -4.5, "upper_mark_eV": -0.9}}, "states_at_the_fermi_level_per_eV_per_atom": 0.71, "mean_states_per_eV_per_atom_in_ranges_from_the_fermi_level": {"−1.5 to 0 eV": 1.11, "−0.3 to 0 eV": 0.94, "0 to 0.3 eV": 0.47, "0 to 1.5 eV": 0.24}, "shares_at_the_fermi_level_percent": {"Pd 4d": 61, "Cr 3d": 12, "Sc 3d": 10, "the rest": 17}, "states_at_the_fermi_level_per_eV_per_atom_of_its_element": {"Sc 3d": 0.36, "Cr 3d": 1.39, "Pd 4d": 0.58}}, "structure": {"cell": {"a": 3.954, "c": 15.838}, "sites": [["Sc", "1a", 0, 0, 0], ["Sc", "2g", 0, 0, 0.2515], ["Cr", "1b", 0, 0, 0.5], ["Pd", "1c", 0.5, 0.5, 0], ["Pd", "1d", 0.5, 0.5, 0.5], ["Pd", "2h", 0.5, 0.5, 0.2526], ["Pd", "4i", 0, 0.5, 0.1262], ["Pd", "4i", 0, 0.5, 0.3783]], "relaxed_in": "r²SCAN", "starting_structure": "a calculated one from the Alexandria database"}, "ground_state": {"method": "r²SCAN", "program": "our DFT code", "energy_above_hull_meV_per_atom": 7, "magnetic_order": "antiferromagnetic"}, "notes_on_the_results": {"notes": ["Within 1.5 eV of the Fermi level the density of states, per eV and atom and averaged over about 0.1 eV, is highest (1.69) at the lower end of that range. Within 1.5 eV of the Fermi level it is lowest (0.10) at +1.00 eV."]}, "run_times": {"this_property": ["Our DFT code, r²SCAN single point with density of states (32 atoms, 7×7×7 k-mesh, 12×12×12 k-mesh for the density of states, spin-polarised): 8.4 min on 16 vCPUs (AMD EPYC)."]}}